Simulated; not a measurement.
{"material": "amorphous SiO₂/largely crystalline HfO₂ with an oxide layer of 75% Ag and 25% Mo", "family": "dipole layers between amorphous silica and largely crystalline hafnia", "design": {"dopant": "Mo", "codopant": "Ag", "share": 75}, "added_cations_1e14_per_cm2": {"Ag": 5.44, "Mo": 1.81}, "method": "Learned potentials made this structure. NEP89 quenched the two films, and PET-MAD relaxed them, and then, with every mass set to 25 u, melted the middle of the stack at 5000 K, held it at 3200 K for 4.5 ps, cooled it to 1400 K in 9 ps and then to 100 K, and relaxed it. r²SCAN at 500 eV (PAW, Γ point, dipole correction) then relaxed it for up to 12 steps, towards 0.12 eV/Å. Atoms tagged 0 stayed where the potentials put them, and those tagged 2 moved as one body. The undoped stacks' and crystalline oxides' values were calculated beforehand in the DFT code, with the same PAW files. A threshold shift is the vacuum step of a blank, which is the same stack with a layer of HfO₂, less this stack's.", "check_against_measurements": "This method missed its check: for six elements, differences between mean shifts were 0.32 V off, where 0.25 was allowed and predicting no change gives 0.44. That supports a large change's direction, and not its size. The other quantities are unchecked. No measured shift was compared for Ag. No measured shift was compared for Mo.", "limits": "There is no silicon channel, gate metal or fixed charge, and the layer was put at the interface by hand. The potentials have no explicit long-range electrostatics. PET-MAD's energies favour large dipoles more than r²SCAN's do, so it probably exaggerates differences between layers. The slab's free faces can set its gap. The melt's height is fixed by an assumed volume for each oxide, which the added thickness mostly repeats.", "note": "This is one small glass. Its step scatters from glass to glass by 0.6 to 1.2 V, depending on the layer, so only the mean of many is a prediction. A state's shares are as the DFT code divides it among the atoms, and another division would give other shares.", "zero_of_the_shifts": "The blank only adds HfO₂ to HfO₂, which should shift nothing, yet its vacuum step lies 0.26 ± 0.05 V from that of the stack with no layer, for an unknown cause. So the zero of these shifts is unsure by about that much, and those from the blank were mostly more negative than the measured ones.", "threshold_shift_of_all_cells_V": {"mean": -0.892, "standard_error": 0.084, "cells": 124, "mean_from_the_stack_with_no_layer": -0.617}, "r2SCAN": {"vacuum_step_hafnia_less_silica_eV": -0.405, "slab_gap_eV": 2.069, "highest_filled_state_shares": {"O": 0.49, "Si": 0.0, "Hf": 0.03, "Ag": 0.48, "Mo": 0.0}, "lowest_empty_state_shares": {"O": 0.4, "Si": 0.01, "Hf": 0.03, "Ag": 0.34, "Mo": 0.22}, "threshold_shift_V": -1.45, "largest_force_left_eV_per_angstrom": 0.103, "dopants": {"Ag": {"effective_coordination_number": 3.67, "oxygen_bond_angstrom": 2.36, "share_of_its_oxygens_on_Si": 0.21, "share_of_its_oxygens_on_Hf": 0.63}, "Mo": {"effective_coordination_number": 3.87, "oxygen_bond_angstrom": 1.773, "share_of_its_oxygens_on_Si": 0.25, "share_of_its_oxygens_on_Hf": 0.38}}, "Si_O_Si_bridges": 47, "oxygens_on_one_Si": 3, "O_O_bonds": 0}, "structure_from_the_learned_potentials": {"cell_angstrom": [10.5, 10.5, 29.0], "elements": "O O O O O O O O O O Si O O Si O Si O Si Si Si O O Si O Si Si O O O O O O O O O Si Si Si Si O O O O Si Si Si Si O O O O O O Si O Si Si Si O Si Si O O O Si O O O O O O O Hf O O Hf O O O Hf Hf O Hf O Hf Hf Hf Hf O Hf O O Hf O O O Hf Hf Hf O O O O O O O O O O O O Hf Hf O Hf Hf O O O Hf O O Hf O O O O O Hf O O O O O O Hf O O Hf O O O O Hf Ag Mo O O O Ag O O Ag O Mo O O Ag Ag Ag O", "tags": "00000010100110011001011100111000000101111111001101010010101110101011111111121122221111221121212211222221111222121122121111112121212212212211222211111111111111111", "positions_angstrom": [[5.554, 1.892, 6.23], [6.562, 4.452, 5.721], [10.26, 9.547, 7.667], [0.335, 1.472, 8.786], [4.855, 10.169, 7.594], [3.696, 0.195, 5.253], [8.802, 4.969, 11.816], [0.95, 10.071, 5.34], [1.322, 8.705, 12.596], [6.982, 8.707, 7.695], [5.445, 3.518, 6.524], [1.233, 6.502, 14.751], [4.659, 1.465, 11.631], [2.313, 3.588, 6.157], [0.058, 5.784, 7.932], [3.517, 7.184, 9.644], [1.688, 5.722, 12.178], [0.138, 5.9, 6.318], [1.889, 1.726, 8.389], [4.19, 7.974, 12.371], [4.656, 7.613, 8.499], [2.023, 7.134, 9.01], [1.468, 7.059, 13.14], [7.953, 3.732, 9.625], [2.177, 0.62, 5.713], [10.296, 10.442, 8.995], [6.721, 3.215, 11.859], [2.057, 0.737, 11.966], [9.156, 2.335, 11.448], [8.821, 9.131, 5.636], [3.919, 3.954, 6.066], [5.776, 3.847, 8.114], [0.394, 7.495, 5.968], [2.238, 0.575, 7.322], [6.264, 9.827, 5.454], [6.118, 1.753, 12.305], [7.304, 8.705, 6.081], [3.112, 1.785, 11.24], [0.785, 6.095, 9.299], [10.162, 6.956, 12.962], [8.869, 0.158, 9.767], [6.482, 5.907, 9.99], [3.558, 8.284, 10.879], [2.453, 4.837, 11.074], [7.601, 5.665, 6.164], [6.919, 4.729, 8.918], [8.754, 0.74, 11.278], [4.732, 9.266, 13.285], [7.612, 5.646, 7.786], [3.682, 5.706, 10.379], [9.173, 5.46, 5.717], [9.938, 0.036, 12.206], [2.057, 3.175, 7.705], [10.387, 9.056, 6.124], [0.788, 9.758, 10.121], [5.102, 0.3, 6.11], [6.572, 7.349, 10.786], [5.566, 8.991, 8.46], [1.345, 4.692, 9.893], [0.966, 10.01, 11.725], [8.165, 3.618, 11.225], [7.103, 7.134, 5.627], [5.571, 7.183, 12.065], [1.957, 2.213, 5.291], [9.327, 6.513, 11.65], [1.336, 4.87, 5.807], [6.17, 8.774, 10.014], [8.052, 7.497, 11.427], [2.854, 3.359, 11.613], [10.211, 6.727, 10.313], [2.895, 1.605, 9.646], [7.226, 0.626, 11.798], [6.43, 1.873, 15.855], [1.371, 1.829, 20.095], [8.331, 7.081, 20.13], [1.309, 7.311, 22.214], [7.209, 9.268, 14.91], [6.638, 6.884, 18.07], [8.309, 5.945, 23.69], [10.059, 4.646, 23.319], [4.811, 2.062, 22.217], [4.811, 5.942, 23.686], [10.078, 5.821, 19.632], [8.274, 1.72, 20.058], [1.397, 3.008, 18.376], [8.272, 8.368, 18.519], [6.557, 9.894, 23.316], [6.562, 4.649, 23.317], [3.016, 1.719, 18.002], [6.569, 0.424, 19.602], [6.558, 8.422, 21.924], [8.238, 9.724, 19.985], [1.308, 2.06, 22.218], [10.054, 7.092, 18.079], [1.308, 8.751, 23.739], [8.307, 0.693, 23.694], [4.795, 8.286, 18.376], [9.963, 0.52, 19.594], [10.057, 9.896, 23.317], [3.06, 3.171, 21.933], [10.059, 3.172, 21.931], [8.306, 8.751, 23.736], [4.812, 3.502, 23.744], [4.822, 9.734, 19.861], [6.577, 9.417, 18.05], [4.78, 7.009, 20.018], [5.134, 4.481, 19.526], [4.806, 0.692, 23.689], [10.059, 8.422, 21.927], [3.059, 8.423, 21.927], [5.514, 3.53, 16.446], [8.308, 7.31, 22.212], [2.993, 5.741, 19.538], [3.185, 9.522, 17.996], [4.808, 7.31, 22.212], [3.06, 4.646, 23.319], [8.406, 4.684, 19.252], [1.31, 5.941, 23.688], [1.118, 4.533, 19.664], [6.7, 5.672, 19.657], [1.007, 9.128, 16.174], [1.331, 7.042, 20.068], [1.265, 8.463, 18.074], [2.976, 7.068, 18.073], [8.31, 3.503, 23.744], [1.264, 9.814, 19.622], [10.056, 5.893, 21.732], [0.006, 3.961, 14.176], [8.309, 2.059, 22.219], [4.757, 1.797, 20.049], [1.308, 3.5, 23.747], [3.051, 0.644, 21.733], [4.95, 8.041, 16.069], [3.059, 5.895, 21.733], [10.055, 0.644, 21.734], [3.064, 0.353, 19.603], [4.808, 8.75, 23.74], [6.556, 0.644, 21.733], [4.69, 2.982, 18.3], [8.938, 5.836, 15.579], [1.306, 0.691, 23.691], [6.561, 5.894, 21.729], [6.562, 3.173, 21.93], [3.057, 9.897, 23.317], [7.004, 5.159, 16.439], [0.056, 5.199, 15.364], [3.152, 7.267, 13.349], [0.551, 4.356, 16.877], [6.053, 1.732, 13.893], [8.478, 3.105, 17.758], [9.784, 9.605, 18.066], [8.371, 1.858, 15.821], [2.554, 0.174, 15.988], [4.944, 0.299, 15.79], [5.485, 9.291, 14.985], [10.367, 1.763, 18.006], [6.233, 1.57, 17.922], [9.629, 1.908, 13.928], [10.058, 0.354, 16.112], [9.655, 8.592, 14.655], [3.073, 4.242, 18.13]]}, "structure_after_r2SCAN": {"cell_angstrom": [10.5, 10.5, 29.0], "elements": "O O O O O O O O O O Si O O Si O Si O Si Si Si O O Si O Si Si O O O O O O O O O Si Si Si Si O O O O Si Si Si Si O O O O O O Si O Si Si Si O Si Si O O O Si O O O O O O O Hf O O Hf O O O Hf Hf O Hf O Hf Hf Hf Hf O Hf O O Hf O O O Hf Hf Hf O O O O O O O O O O O O Hf Hf O Hf Hf O O O Hf O O Hf O O O O O Hf O O O O O O Hf O O Hf O O O O Hf Ag Mo O O O Ag O O Ag O Mo O O Ag Ag Ag O", "tags": "00000010100110011001011100111000000101111111001101010010101110101011111111121122221111221121212211222221111222121122121111112121212212212211222211111111111111111", "positions_angstrom": [[5.554, 1.892, 6.23], [6.562, 4.452, 5.721], [10.26, 9.547, 7.667], [0.335, 1.472, 8.786], [4.855, 10.169, 7.594], [3.696, 0.195, 5.253], [8.821, 4.98, 11.779], [0.95, 10.071, 5.34], [1.322, 8.748, 12.559], [6.982, 8.707, 7.695], [5.445, 3.518, 6.524], [1.255, 6.752, 14.759], [4.67, 1.506, 11.535], [2.313, 3.588, 6.157], [0.058, 5.784, 7.932], [3.516, 7.196, 9.638], [1.755, 5.782, 12.207], [0.138, 5.9, 6.318], [1.889, 1.726, 8.389], [4.22, 8.07, 12.343], [4.656, 7.613, 8.499], [2.027, 7.143, 8.994], [1.514, 7.152, 13.129], [7.979, 3.734, 9.583], [2.177, 0.62, 5.713], [10.296, 10.442, 8.995], [6.742, 3.236, 11.809], [2.059, 0.775, 11.948], [9.177, 2.348, 11.404], [8.821, 9.131, 5.636], [3.919, 3.954, 6.066], [5.776, 3.847, 8.114], [0.394, 7.495, 5.968], [2.238, 0.575, 7.322], [6.264, 9.827, 5.454], [6.117, 1.772, 12.223], [7.304, 8.705, 6.081], [3.11, 1.818, 11.22], [0.791, 6.111, 9.297], [10.188, 6.955, 12.952], [8.864, 0.158, 9.744], [6.494, 5.905, 9.997], [3.567, 8.317, 10.846], [2.469, 4.873, 11.092], [7.601, 5.665, 6.164], [6.919, 4.729, 8.918], [8.764, 0.747, 11.255], [4.736, 9.422, 13.163], [7.612, 5.646, 7.786], [3.691, 5.722, 10.365], [9.173, 5.46, 5.717], [9.937, 0.05, 12.172], [2.057, 3.175, 7.705], [10.387, 9.056, 6.124], [0.807, 9.774, 10.103], [5.102, 0.3, 6.11], [6.586, 7.36, 10.784], [5.566, 8.991, 8.46], [1.346, 4.722, 9.923], [0.965, 10.052, 11.706], [8.187, 3.634, 11.181], [7.103, 7.134, 5.627], [5.579, 7.232, 12.057], [1.957, 2.213, 5.291], [9.346, 6.532, 11.643], [1.336, 4.87, 5.807], [6.179, 8.782, 10.006], [8.064, 7.504, 11.424], [2.855, 3.385, 11.615], [10.223, 6.759, 10.303], [2.896, 1.624, 9.632], [7.229, 0.65, 11.739], [6.328, 2.199, 15.743], [1.272, 2.243, 19.932], [8.237, 7.5, 19.951], [1.203, 7.729, 22.041], [7.172, 9.531, 14.85], [6.548, 7.288, 17.898], [8.202, 6.364, 23.516], [9.953, 5.064, 23.145], [4.705, 2.48, 22.044], [4.705, 6.361, 23.513], [9.971, 6.224, 19.457], [8.166, 2.135, 19.884], [1.288, 3.412, 18.244], [8.174, 8.776, 18.336], [6.451, 10.313, 23.143], [6.456, 5.068, 23.144], [2.9, 2.123, 17.825], [6.47, 0.828, 19.446], [6.451, 8.841, 21.751], [8.142, 10.134, 19.805], [1.202, 2.479, 22.045], [9.954, 7.482, 17.891], [1.202, 9.169, 23.566], [8.201, 1.111, 23.52], [4.698, 8.698, 18.216], [9.856, 0.926, 19.421], [9.951, 10.315, 23.144], [2.954, 3.59, 21.759], [9.953, 3.591, 21.757], [8.2, 9.17, 23.563], [4.706, 3.921, 23.57], [4.724, 10.142, 19.701], [6.477, 9.825, 17.889], [4.679, 7.409, 19.843], [5.074, 4.876, 19.3], [4.699, 1.111, 23.515], [9.953, 8.84, 21.754], [2.953, 8.842, 21.753], [5.351, 3.853, 16.204], [8.202, 7.729, 22.038], [2.881, 6.158, 19.371], [3.081, 9.92, 17.846], [4.702, 7.729, 22.039], [2.954, 5.064, 23.146], [8.301, 5.094, 19.09], [1.204, 6.36, 23.514], [1.014, 4.946, 19.529], [6.601, 6.086, 19.488], [0.934, 9.47, 16.016], [1.218, 7.47, 19.878], [1.172, 8.857, 17.941], [2.878, 7.465, 17.909], [8.204, 3.922, 23.57], [1.162, 10.234, 19.46], [9.95, 6.312, 21.558], [-0.053, 4.246, 14.15], [8.203, 2.478, 22.045], [4.638, 2.216, 19.867], [1.202, 3.918, 23.573], [2.945, 1.063, 21.559], [4.874, 8.358, 15.934], [2.953, 6.314, 21.559], [9.948, 1.062, 21.56], [2.969, 0.765, 19.434], [4.702, 9.169, 23.567], [6.45, 1.063, 21.559], [4.572, 3.387, 18.104], [8.797, 6.22, 15.389], [1.2, 1.11, 23.518], [6.454, 6.313, 21.556], [6.456, 3.591, 21.756], [2.951, 10.316, 23.144], [6.796, 5.575, 16.215], [-0.079, 5.552, 15.263], [3.195, 7.371, 13.334], [0.343, 4.789, 16.833], [6.005, 1.72, 13.799], [8.366, 3.548, 17.577], [9.7, 10.004, 17.899], [8.263, 2.263, 15.684], [2.473, 0.552, 15.797], [4.868, 0.586, 15.731], [5.448, 9.614, 14.882], [10.262, 2.17, 17.843], [6.136, 1.97, 17.773], [9.453, 2.27, 13.806], [9.994, 0.741, 15.946], [9.622, 8.771, 14.73], [2.958, 4.649, 17.984]]}, "run_times": ["melt and quench of 2 cells with the learned potential PET-MAD, 64 runs (161 atoms): 1,907 to 6,423 s each on 4 vCPUs (AMD EPYC, Intel Xeon).", "r²SCAN relaxation, 124 runs (161 atoms): 119 to 1,151 s each on 16 vCPUs (AMD EPYC, Intel Xeon).", "HSE06 single point, 4 runs (161 atoms): 482 to 932 s each on 16 vCPUs (AMD EPYC, Intel Xeon)."]}